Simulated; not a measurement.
{"formula": "Sc2MgIr2", "space_group": "Immm", "property": "Bader charges", "method": {"name": "r²SCAN, with Bader's analysis of the density", "program": "our DFT code", "known_error": "In our tests on over 100 crystals, our DFT code's and VASP's mean charges of an element differed by 0.01 e in the median, and by about 0.3 e at most, in perchlorates, where our DFT code's match a calculation with all the electrons."}, "notes": ["A Bader charge is not an oxidation state: in a salt it's usually smaller, and in an alloy it also counts how the atoms share the space.", "Our own script averages the atoms' charges, and gives any maximum of the density on a bond between two like atoms of a non-metal or metalloid to those atoms.", "Electrons between the atoms, as in an electride, count as an atom's unless the density has a maximum there.", "The values leave out spin–orbit coupling."], "structure": {"cell": {"a": 4.215, "b": 5.731, "c": 7.552}, "sites": [["Sc", "4i", 0, 0, 0.2957], ["Mg", "2b", 0, 0.5, 0.5], ["Ir", "4g", 0, 0.2745, 0]], "relaxed_in": "r²SCAN", "starting_structure": "a calculated one from the Alexandria database"}, "values": {"mean_charges_e": {"Sc": 1.59, "Mg": 1.52, "Ir": -2.35}, "mean_basin_volumes_Å3": {"Sc": 11.2, "Mg": 6.1, "Ir": 31.4}}, "ground_state": {"method": "r²SCAN", "program": "our DFT code", "energy_above_hull_meV_per_atom": 92, "magnetic_order": "none"}, "run_times": {"this_property": ["Our DFT code, r²SCAN single point with Bader charges (5 atoms, 1,152 k-points): 27 s on 4 vCPUs (AMD EPYC)."]}}